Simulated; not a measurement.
{"formula": "CdZn3Se4", "space_group": "P-43m", "property": "elastic stiffness", "method": {"name": "r²SCAN, from the stresses under strains of about 1% with the atoms relaxed, at 0 K", "program": "dft", "known_error": "In our tests of r²SCAN on semiconductors and insulators without moments, the bulk modulus was typically 6% from the measured one (167 crystals), and the shear modulus 4%, mostly too high (57)."}, "notes": ["The constants are the independent ones, in Voigt's notation.", "The first three moduli are a polycrystal's, as Hill's means of Reuss's and Voigt's bounds, and they give the sound speeds and the Debye temperature. The hydrostatic bulk modulus is a single crystal's, in the limit of zero pressure. The minimum conductivity is Cahill's estimate of what vibrations alone would carry in the same solid fully disordered, at high temperature, and isn't the crystal's.", "An elastically stable crystal can still have unstable vibrations.", "The remaining notes are on the crystal's structure and ground state.", "The gap in r²SCAN is typically 20 to 30% too narrow, by our tests."], "caution": "The crystal's structure or ground state is in some doubt; see the notes after the results.", "values": {"bulk_modulus_GPa": 61.2, "shear_modulus_GPa": 24.8, "young_modulus_GPa": 65.5, "poisson_ratio": 0.32, "elastically_stable": true, "elastic_constants_GPa": {"C11": 81.7, "C12": 51.0, "C44": 34.1}, "density_g_per_cm3": 5.36, "hydrostatic_bulk_modulus_GPa": 61.2, "bulk_modulus_bounds_GPa": [61.2, 61.2], "shear_modulus_bounds_GPa": [22.9, 26.6], "universal_anisotropy_index": 0.8, "bulk_over_shear_modulus": 2.47, "young_moduli_along_x_y_z_GPa": [42.5, 42.5, 42.5], "linear_compressibilities_along_x_y_z_per_TPa": [5.44, 5.44, 5.44], "longitudinal_sound_speed_km_per_s": 4.19, "transverse_sound_speed_km_per_s": 2.15, "mean_sound_speed_km_per_s": 2.41, "debye_temperature_K": 248, "minimum_lattice_thermal_conductivity_W_per_m_K": 0.57}, "structure": {"cell": {"a": 5.783}, "sites": [["Cd", "1a", 0, 0, 0], ["Zn", "3c", 0, 0.5, 0.5], ["Se", "4e", 0.2615, 0.2615, 0.2615]], "relaxed_in": "r²SCAN", "starting_structure": "a calculated one from the Materials Project"}, "ground_state": {"method": "r²SCAN", "program": "dft", "energy_above_hull_meV_per_atom": 14, "magnetic_order": "none"}, "notes_on_the_results": {"notes": ["The remaining notes are on the crystal's structure and ground state.", "Learned potentials relaxed some other structures of this formula and put them higher, and DFT didn't calculate them, so one may still be lower."]}, "run_times": {"this_property": ["r²SCAN relaxation in a fixed cell for the elastic constants (8 atoms, 5×5×5 k-mesh, 5 steps): 4 s on one H100 GPU.", "r²SCAN relaxation in a fixed cell for the elastic constants, 2 runs (8 atoms, 5×5×5 k-mesh): 22 s (5 steps) and 24 s (2 steps) on 16 vCPUs (Intel Xeon).", "Together these used 12 vCPU-minutes and 4 s of an H100."]}}